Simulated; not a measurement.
{"formula": "Hf3Te4", "space_group": "C2/m", "property": "relaxed structure and formation energy", "method": {"name": "r²SCAN+rVV10", "program": "dft", "known_error": "On compounds with a large volume per atom in our tests, it missed measured formation enthalpies by 0.06 eV per atom and volumes by 1.7% on average. Its competing phases and elements may have used one too. Put on one zero, their energies agreed within 0.13 meV per atom in nine of ten, but about one magnetic run in fifty ended in another state."}, "notes": ["A learned potential took the relaxation's first steps, and DFT finished it. No distortion of lower symmetry was looked for, except any that an order of spins or orbitals brings, so the crystal may be unstable against one.", "The values with spin–orbit coupling rest on a further run, with no atom moved. All the others leave it out.", "The hull is built from a list of measured and predicted phases of these elements, in the same method. Most of those were relaxed by a learned potential and then loosely by DFT, which in a few left the potential's cell as it was.", "In our tests the cohesive energies of 22 transition metals missed by 0.4 eV per atom on average, and a compound carries its elements' errors in proportion.", "The states at the Fermi level are averaged over about 0.1 eV.", "A label such as Hf1 counts that element's sites, in the structure's order.", "The formation energy is relative to hcp Hf and trigonal Te."], "values": {"formation_energy_eV_per_atom": -0.868, "energy_above_hull_meV_per_atom": 21, "cohesive_energy_eV_per_atom": 5.16, "band_gap_eV": 0.0, "states_at_fermi_level_per_eV_per_atom": 0.41, "unenhanced_sommerfeld_coefficient_mJ_per_K2_per_mol_of_atoms": 0.97, "density_g_per_cm3": 9.45, "volume_Å3_per_atom": 26.25, "magnetic_order": "none", "formation_energy_with_spin_orbit_eV_per_atom": -0.86, "band_gap_with_spin_orbit_eV": 0.0, "states_at_fermi_level_with_spin_orbit_per_eV_per_atom": 0.42, "dimensions_of_bonding": 3, "is_polar": false, "nearest_neighbours_Å": {"Hf–Te": 2.84}, "neighbours": {"Hf1": "6 Te (2 at 2.85 and 4 at 2.94 Å) and 2 Hf at 3.28 Å [HfTe₆ octahedron, angles 83 to 97°]", "Hf2": "6 Te at 2.84 to 3.13 Å and 3 Hf (1 at 3.28 and 2 at 3.39 Å) [HfTe₆ octahedron, uneven bonds, angles 75 to 107°]", "Te1": "4 Hf (2 at 2.84 and 2 at 2.85 Å)", "Te2": "5 Hf (2 at 2.94, 2 at 2.96 and 1 at 3.13 Å)"}, "lowest_mixture_of_other_formulas": [{"formula": "Hf5Te8", "space_group": "C2/m", "share_of_atoms": 0.796, "formation_energy_eV_per_atom": -0.935, "structure_is_by_analogy": true}, {"formula": "Hf3Te2", "space_group": "I4/mmm", "share_of_atoms": 0.204, "formation_energy_eV_per_atom": -0.709, "structure_is_from": "the Materials Project"}], "energy_above_that_mixture_meV_per_atom": 21}, "structure": {"cell": {"a": 14.946, "b": 3.885, "c": 7.227, "beta": 118.86}, "sites": [["Hf", "2a", 0, 0, 0], ["Hf", "4i", 0.2488, 0, 0.3065], ["Te", "4i", 0.1014, 0, 0.4494], ["Te", "4i", 0.3629, 0, 0.0393]], "relaxed_in": "r²SCAN+rVV10", "before_relaxation": {"source": "a calculated one from the Alexandria database", "space_group": "C2/m", "cell": {"a": 15.071, "b": 3.878, "c": 7.297, "beta": 118.88}, "sites": [["Hf", "2a", 0, 0, 0], ["Hf", "4i", 0.2482, 0, 0.3064], ["Te", "4i", 0.1012, 0, 0.4482], ["Te", "4i", 0.3626, 0, 0.0405]]}}, "notes_on_the_results": {"notes": ["Through its 6 Te, Hf1 shares faces with 2 Hf, edges with 2 Hf, and corners with 12 Hf (Hf–Te–Hf 119 to 132°). Through its 6 Te, Hf2 shares a face with 1 Hf, edges with 6 Hf, and corners with 6 Hf (Hf–Te–Hf 119 to 132°).", "Another structure of this formula, one from OQMD in space group P6_3/m, lies 6 meV per atom below the crystal. That structure has a formation energy of −0.874 eV per atom and 28.8 Å³ per atom, and is listed with 14 atoms in its primitive cell. On its own mesh of k-points, that structure's gap is zero in r²SCAN+rVV10.", "The relaxed crystal is itself among the listed phases, one built by analogy with a form of Ti₃Te₄.", "No lower state came from starting with parallel or opposed spins. The first, coarse run had moments, which died in the relaxation."]}, "run_times": {"relaxation_and_ground_state": ["The learned potential PET-MAD, first guess at the structure, which DFT may not use (7 atoms): 12 s on 4 vCPUs (Intel Xeon).", "r²SCAN+rVV10 single point, 4 runs (7 atoms): from 12 s (200 k-points, light settings) to 16 s (240 k-points, light settings) on 4 vCPUs (AMD EPYC), summing to 58 s.", "r²SCAN+rVV10 single point, 9 runs: from 11 s to 22 s (both of those: 7 atoms, 200 k-points, spin-polarised, light settings) on 16 vCPUs (AMD EPYC), summing to 2.2 min.", "r²SCAN+rVV10 relaxation, 2 runs (7 atoms, 200 k-points, spin-polarised, 7 steps): 29 to 35 s each on 16 vCPUs.", "r²SCAN+rVV10 single point with band energies (7 atoms, 240 k-points, bands at 386 k-points): 18 s on 16 vCPUs (AMD EPYC).", "r²SCAN+rVV10 single point with density of states (7 atoms, 108 k-points, 864-point k-mesh for the density of states): 9 s on 16 vCPUs (AMD EPYC).", "r²SCAN+rVV10+SOC single point with density of states (7 atoms, 108 k-points, 864-point k-mesh for the density of states): 34 s on 16 vCPUs (AMD EPYC).", "Together these used 74 vCPU-minutes."]}}